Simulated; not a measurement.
{"formula": "Ba2Mg2SnSi", "space_group": "P4mm", "property": "optical response and colour of a metal", "method": {"name": "r²SCAN", "program": "dft", "known_error": "In our tests on 21 metals, its reflectance near 633 nm missed the measured one by 4 percentage points in the median, but by 19 to 28 in copper, TiN and AuAl₂, and in an earlier test by 38 in VN."}, "notes": ["The spectrum is that of independent particles, without local fields or spin–orbit coupling. The free electrons' damping isn't calculated, but taken as 0.1 eV. The transitions between bands are smeared by 0.1 eV, and their lifetimes, which would smooth peaks and dips, are left out.", "A reflectance is a flat surface's at normal incidence, and the colour is that of its mirror reflection in daylight. They and ε are means over polarisations. The film is free-standing and has that mean ε, and the sunlight is AM1.5G. The sphere is far smaller than the wavelength, and a value for a range is a mean over photon energy. The dip is the lowest clear local minimum from 390 to 750 nm, and its place is only rough."], "caution": "Some of these results are doubtful; see the notes after them.", "values": {"unscreened_plasma_energy_of_free_electrons_eV": null, "polarisation_of_plasmon_and_onset": "none, as they are those of the mean ε", "lowest_plasmon_eV": null, "interband_onset_eV": null, "reflectance_percent": {"450 nm": 46, "550 nm": 49, "633 nm": 52, "650 nm": 51}, "permittivity_at_633_nm": {"ε1": 14, "ε2": 23}, "dip_in_reflectance": {"wavelength_nm": 430, "reflectance_percent": 44}, "interband_ε2": {"0.5 eV": 9.5, "0.75 eV": 4.4, "1 eV": 4.5, "1.25 eV": 4.8, "1.5 eV": 6.4, "2 eV": 23, "3 eV": 16, "5 eV": 4.7}, "colour_CIELAB": {"L*": 76, "a*": 0, "b*": 3, "C*": 3}, "sunlight_absorbed_by_an_opaque_piece_percent": 55, "daylight_through_a_10_nm_film_percent": 22, "width_of_hyperbolic_range_eV": 0.0, "absorption_of_a_small_sphere_in_water_um2_per_um3": {"400 to 700 nm": 11, "700 to 1350 nm": 1.8}, "mean_interband_ε2_from_800_to_2500_nm": 5.2}, "structure": {"cell": {"a": 4.794, "c": 8.041}, "sites": [["Ba", "1a", 0, 0, 0], ["Ba", "1b", 0.5, 0.5, 0.3278], ["Mg", "2c", 0.5, 0, 0.6777], ["Sn", "1a", 0, 0, 0.4592], ["Si", "1b", 0.5, 0.5, 0.8723]], "relaxed_in": "r²SCAN", "starting_structure": "a calculated one from the Open Quantum Materials Database"}, "ground_state": {"method": "r²SCAN", "program": "dft", "energy_above_hull_meV_per_atom": 16, "magnetic_order": "none"}, "notes_on_the_results": {"notes": ["In this method it is a semimetal, whose few free carriers depend on how the Fermi level is smeared. Their plasma energy comes out about 1.2 eV (1.4 across c and 0.7 along c), which is too rough to count as a value, and the plasmon gets none either.", "Up to 8 eV, the mean ε₂ of the transitions between bands has local peaks of 23 at 2.0 eV and 19 at 3.2 eV. It is already over 1 at 0.3 eV, the lowest energy that is looked at, so no onset is given.", "The absorption of a small sphere of it in water has no strong, clear peak between 0.5 and 5 eV, but rises to 113 μm² per μm³ by 5 eV. The sphere's plasmon needs ε₁ near −3.5 and a small ε₂.", "From 3.12 eV to 3.29 eV, ε₁ is negative for one polarisation and positive for another. But to count as hyperbolic it has to be larger in size than ε₂ in both, and no such range is 0.05 eV wide. Within that stretch it comes nearest at 3.19 eV, where ε is 3.2 + 18i across c and −4.7 + 23i along c."]}, "run_times": {"this_property": ["r²SCAN single point with independent-particle optics (6 atoms, 384 k-points, 192-point k-mesh for the optics, 91 bands, k·p interpolation between the k-points): 42 s on 4 vCPUs (AMD EPYC)."]}}